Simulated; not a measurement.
{"formula": "SrZr(PO4)2", "space_group": "C2/m", "property": "electric field gradients and quadrupole couplings", "method": {"name": "r²SCAN", "program": "our DFT code", "known_error": "In our tests on 74 crystals, 83 quadrupole couplings of various elements lay typically 10% from the measured ones, and within 25% four times in five, though small ones can be far off."}, "notes": ["The gradients are for atoms at rest. Vzz is the tensor's principal value of largest size. A coupling is the size of eQVzz/h, for the isotope's tabulated quadrupole moment Q (Stone, IAEA, INDC(NDS)-0833, 2021). A site's number counts its element's sites in the structure's order.", "The remaining notes are on the crystal's structure and ground state.", "The gap in r²SCAN is typically 20 to 30% too narrow, by our tests."], "structure": {"cell": {"a": 8.324, "b": 5.339, "c": 7.554, "beta": 92.3}, "sites": [["Sr", "2a", 0, 0, 0], ["Zr", "2c", 0, 0, 0.5], ["P", "4i", 0.3639, 0, 0.7294], ["O", "4i", 0.2366, 0, 0.5765], ["O", "4i", 0.2974, 0, 0.9116], ["O", "8j", 0.0303, 0.2633, 0.2958]], "relaxed_in": "r²SCAN", "starting_structure": "a calculated one from the Open Quantum Materials Database"}, "values": {"sites": {"Sr": {"Vzz_1e21_V_per_m2": -6.18, "asymmetry": 0.72, "isotope": "87Sr", "quadrupole_coupling_size_MHz": 45.6, "highest_NQR_line_MHz": 7.26}, "Zr": {"Vzz_1e21_V_per_m2": -8.76, "asymmetry": 0.37, "isotope": "91Zr", "quadrupole_coupling_size_MHz": 37.3, "highest_NQR_line_MHz": 10.9}, "P": {"Vzz_1e21_V_per_m2": -3.18, "asymmetry": 0.04}, "O1": {"Vzz_1e21_V_per_m2": 8.81, "asymmetry": 0.12, "Vzz_axis": "towards a neighbouring P", "isotope": "17O", "quadrupole_coupling_size_MHz": 5.46, "highest_NQR_line_MHz": 1.63}, "O2": {"Vzz_1e21_V_per_m2": 7.59, "asymmetry": 0.17, "Vzz_axis": "towards a neighbouring P", "isotope": "17O", "quadrupole_coupling_size_MHz": 4.7, "highest_NQR_line_MHz": 1.4}, "O3": {"Vzz_1e21_V_per_m2": 8.61, "asymmetry": 0.18, "Vzz_axis": "towards a neighbouring P", "isotope": "17O", "quadrupole_coupling_size_MHz": 5.33, "highest_NQR_line_MHz": 1.59}}}, "ground_state": {"method": "r²SCAN", "program": "our DFT code", "energy_above_hull_meV_per_atom": 10, "magnetic_order": "none"}, "repeats": [{"of": "a calculation of field gradients", "report": ["Electric field gradients at O, by VASP in r²SCAN, for the crystal at rest. Vzz is the tensor's principal value of largest size, in 10²¹ V/m², and η its asymmetry. C_Q is the size of eQVzz/h, for ¹⁷O, which has spin 5/2 and Q = −25.6 mb. Every atom is held where it was in our DFT code's calculation of the field gradients.", "O1: Vzz = +8.86 towards a neighbouring P and η = 0.12, so ¹⁷O has C_Q = 5.48 MHz and its highest NQR line at 1.64 MHz.", "O2: Vzz = +7.63 towards a neighbouring P and η = 0.17, so ¹⁷O has C_Q = 4.72 MHz and its highest NQR line at 1.41 MHz.", "O3: Vzz = +8.68 towards a neighbouring P and η = 0.18, so ¹⁷O has C_Q = 5.37 MHz and its highest NQR line at 1.60 MHz.", "Of these sites O1 counts, since its gradient is the largest.", "Vzz at other sites: Sr −6.56, Zr −8.73, P −3.44.", "In our tests in r²SCAN, gradients of over 10²¹ V/m² differed between the two codes by 2.5% in the median, and by 14% or more at one site in ten.", "The number of sites follows from the structure, which the repeat holds, so it isn't checked."]}], "notes_on_the_results": {"notes": ["By Löwdin's projections, O1's p orbital along the axis of Vzz holds 1.55 electrons, and the two across it 1.77 each on average; O2's p orbital along the axis of Vzz holds 1.56 electrons, and the two across it 1.76 each on average; O3's p orbital along the axis of Vzz holds 1.55 electrons, and the two across it 1.77 each on average. These counts move charge from anions to cations, so they compare only between sites with like neighbours, and to about 0.03 electron. In our tests such counts followed large changes of a gradient, but not always those of about 10%.", "The remaining notes are on the crystal's structure and ground state.", "Another structure of this formula, one from the Materials Project in space group P-1, lies 6 meV per atom below the crystal."]}, "run_times": {"this_property": ["Our DFT code, r²SCAN single point with electric field gradients (12 atoms, 240 k-points): 15 s on 4 vCPUs (AMD EPYC).", "Our DFT code, r²SCAN single point (12 atoms, 240 k-points): 24 s on 4 vCPUs (AMD EPYC).", "Together these used 2.6 vCPU-minutes."]}}